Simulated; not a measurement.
{"formula": "K2Tl2Te2Se", "space_group": "C2/m", "property": "Bader charges", "method": {"name": "r²SCAN+rVV10, with Bader's analysis of the density", "program": "our DFT code", "known_error": "In our tests on over 100 crystals, our DFT code's and VASP's mean charges of an element differed by 0.01 e in the median, and by about 0.3 e at most, in perchlorates, where our DFT code's match a calculation with all the electrons."}, "notes": ["A Bader charge is not an oxidation state: in a salt it's usually smaller, and in an alloy it also counts how the atoms share the space.", "Our own script averages the atoms' charges, and gives any maximum of the density on a bond between two like atoms of a non-metal or metalloid to those atoms.", "Electrons between the atoms, as in an electride, count as an atom's unless the density has a maximum there.", "The values leave out spin–orbit coupling."], "caution": "The crystal's structure or ground state is in some doubt; see the notes after the results.", "structure": {"cell": {"a": 15.576, "b": 4.558, "c": 8.595, "beta": 120.54}, "sites": [["K", "4i", 0.4665, 0, 0.2361], ["Tl", "4i", 0.1947, 0, 0.2803], ["Te", "4i", 0.157, 0, 0.6142], ["Se", "2a", 0, 0, 0]], "relaxed_in": "r²SCAN+rVV10", "starting_structure": "a calculated one from the Alexandria database"}, "values": {"mean_charges_e": {"K": 0.81, "Tl": 0.42, "Te": -0.79, "Se": -0.89}, "mean_basin_volumes_Å3": {"K": 23.5, "Tl": 33.1, "Te": 51.3, "Se": 40.6}}, "ground_state": {"method": "r²SCAN+rVV10", "program": "our DFT code", "energy_above_hull_meV_per_atom": 59, "magnetic_order": "none"}, "notes_on_the_results": {"notes": ["The basins leave out 2% of the cell, where the density is under 0.001 electrons per bohr³.", "The remaining notes are on the crystal's structure and ground state.", "The ground state's bands, in r²SCAN+rVV10, touch or overlap only slightly, and that functional can close a real gap.", "Spin–orbit coupling takes the ground state's density of states at the Fermi level from 0.03 to 0.01 per eV per atom."]}, "run_times": {"this_property": ["Our DFT code, r²SCAN+rVV10 single point with Bader charges (7 atoms, 144 k-points): 29 s on 4 vCPUs (Intel Xeon)."]}}